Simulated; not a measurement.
{"formula": "SrCu3Ru4O12", "space_group": "Im-3", "property": "Raman spectrum", "method": {"name": "harmonic modes at Γ, from force constants by displacements in r²SCAN", "program": "The DFT code, with our own scripts for the modes and their symmetries", "known_error": "In our tests on 8 metals, half of 23 measured Raman lines were met within 2.1%, but three were 13 to 15% off."}, "notes": ["Only a few kinds of bond are examined in naming a mode's motion, so it may also stretch others.", "The lines' areas aren't calculated.", "Scattering by magnons is left out.", "The k-points can move a metal's low modes far: in our tests a denser mesh raised one by half in one metal, and made a large imaginary one real in another.", "The remaining notes are on the crystal's structure and ground state.", "Without a U, r²SCAN can turn an insulating oxide or halide with moments into a metal.", "r²SCAN can give a metal moments that are too large, or that the real one lacks, and can choose the wrong order."], "caution": "Some of these results are doubtful; see the notes after them.", "values": {"lines_allowed_by_symmetry": 8, "strongest_line_cm-1": null, "strongest_line_percent_of_area": null, "strongest_line_efficiency_1e-9_per_cm_per_sr": null, "total_efficiency_1e-9_per_cm_per_sr": null, "lines": [{"frequency_cm-1": 220, "symmetry": "Tg", "kinetic_energy_and_motion": "O 100%"}, {"frequency_cm-1": 301, "symmetry": "Eg", "kinetic_energy_and_motion": "O 100%"}, {"frequency_cm-1": 398, "symmetry": "Ag", "kinetic_energy_and_motion": "O 100%"}, {"frequency_cm-1": 433, "symmetry": "Tg", "kinetic_energy_and_motion": "O 100%; stretches Cu–O and Ru–O"}, {"frequency_cm-1": 467, "symmetry": "Tg", "kinetic_energy_and_motion": "O 100%; stretches Ru–O"}, {"frequency_cm-1": 477, "symmetry": "Ag", "kinetic_energy_and_motion": "O 100%; stretches Cu–O"}, {"frequency_cm-1": 526, "symmetry": "Eg", "kinetic_energy_and_motion": "O 100%; stretches Cu–O"}, {"frequency_cm-1": 565, "symmetry": "Tg", "kinetic_energy_and_motion": "O 100%; stretches Ru–O"}], "optical_modes_by_where_symmetry_allows_them": {"Raman": "2Ag + 2Eg + 4Tg", "infrared": "11Tu", "neither Raman nor infrared": "2Au + 2Eu"}}, "structure": {"cell": {"a": 7.443}, "sites": [["Sr", "2a", 0, 0, 0], ["Cu", "6b", 0, 0.5, 0.5], ["Ru", "8c", 0.25, 0.25, 0.25], ["O", "24g", 0, 0.1751, 0.3113]], "relaxed_in": "r²SCAN", "starting_structure": "a calculated one from the Materials Project"}, "ground_state": {"method": "r²SCAN", "program": "dft", "energy_above_hull_meV_per_atom": 0, "magnetic_order": "ferrimagnetic"}, "notes_on_the_results": {"notes": ["In r²SCAN the crystal has no gap, so any laser would be in resonance.", "A separate calculation of its harmonic spectrum, by frozen waves, found no imaginary mode at its own wavevectors.", "The remaining notes are on the crystal's structure and ground state.", "The ground state leaves out spin–orbit coupling, which is strong on Ru, and can change or remove the moments, and with them the order and any gap."]}, "run_times": {"this_property": ["r²SCAN finite-difference Γ-point phonons with their ground state (20 atoms, 8×8×8 k-mesh, spin-polarised): 17 min on 16 vCPUs (AMD EPYC)."]}}